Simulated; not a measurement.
{"formula": "Y6Co2In", "space_group": "Immm", "property": "electric field gradients and quadrupole couplings", "method": {"name": "r²SCAN", "program": "dft", "known_error": "In our tests on 74 crystals, none a known magnet or with a U, 83 quadrupole couplings lay typically 10% from the measured ones, but small ones can be far off, and in four salts with nearly degenerate d orbitals Fe's Mössbauer splittings were mostly 1.6 to 3 times too large."}, "notes": ["The gradients are for atoms at rest. Vzz is the tensor's principal value of largest size. A coupling is the size of eQVzz/h, for the isotope's tabulated quadrupole moment Q (Stone, IAEA, INDC(NDS)-0833, 2021). A site's number counts its element's sites in the structure's order.", "Spin–orbit coupling is left out, which can move the gradients at and beside In. In our tests it moved some heavy elements' by next to nothing, and Bi's in Bi₂Se₃ by over half.", "The gradients are those of the magnetic state, whose order, uneven filling of the orbitals or slight distortion can give a site a gradient or an asymmetry that the structure's symmetry forbids. Where it makes a site's atoms differ, the largest is given. An NQR line leaves out the hyperfine field of that order, which would split it.", "The remaining notes are on the crystal's structure and ground state.", "r²SCAN puts the magnetic metals Cr, Fe and Co too low in energy beside many of their compounds, so one that has been made can seem unstable, most of all where that element is among its competing phases.", "r²SCAN can give a metal moments that are too large, or that the real one lacks, and can choose the wrong order."], "values": {"sites": {"Y1": {"Vzz_1e21_V_per_m2": 5.08, "asymmetry": 0.25}, "Y2": {"Vzz_1e21_V_per_m2": 3.12, "asymmetry": 0.62}, "Y3": {"Vzz_1e21_V_per_m2": -7.56, "asymmetry": 0.12}, "Co1": {"Vzz_1e21_V_per_m2": -3.22, "asymmetry": 0.38, "isotope": "59Co", "quadrupole_coupling_size_MHz": 32.7, "highest_NQR_line_MHz": 6.91}, "Co2": {"Vzz_1e21_V_per_m2": 6.13, "asymmetry": 0.3, "isotope": "59Co", "quadrupole_coupling_size_MHz": 62.2, "highest_NQR_line_MHz": 13.2}, "In1": {"Vzz_1e21_V_per_m2": 3.49, "asymmetry": 0.24, "Vzz_axis": "along b", "isotope": "115In", "quadrupole_coupling_size_MHz": 65.1, "highest_NQR_line_MHz": 10.8}, "In2": {"Vzz_1e21_V_per_m2": -1.66, "asymmetry": 0.44, "Vzz_axis": "along a", "isotope": "115In", "quadrupole_coupling_size_MHz": 31.0, "highest_NQR_line_MHz": 5.08}}}, "structure": {"cell": {"a": 9.554, "b": 9.715, "c": 10.022}, "sites": [["Y", "8l", 0, 0.2869, 0.2276], ["Y", "8m", 0.2012, 0, 0.1827], ["Y", "8n", 0.2897, 0.3142, 0], ["Co", "4g", 0, 0.1148, 0], ["Co", "4i", 0, 0, 0.3922], ["In", "2b", 0, 0.5, 0.5], ["In", "2d", 0.5, 0, 0.5]], "relaxed_in": "r²SCAN", "starting_structure": "a calculated one from the Materials Project"}, "ground_state": {"method": "r²SCAN", "program": "dft", "energy_above_hull_meV_per_atom": 13, "magnetic_order": "ferrimagnetic"}, "notes_on_the_results": {"notes": ["By Löwdin's projections, In1's p orbital along the axis of Vzz holds 0.96 electrons, and the two across it 0.98 each on average; In2's p orbital along the axis of Vzz holds 0.95 electrons, and the two across it 0.92 each on average. These counts move charge from anions to cations, so they compare only between sites with like neighbours, and to about 0.03 electron. In our tests an imbalance of under 0.2 electron followed the gradient poorly.", "At Y1, Y2, Y3, Co1 and Co2, a coarser mesh of k-points may change the gradient by up to a quarter, or by 0.04 × 10²¹ V/m² where it is small."]}, "run_times": {"this_property": ["r²SCAN single point with electric field gradients, 2 runs (18 atoms, spin-polarised): 72 s (192 k-points) and 3.1 min (500 k-points) on 16 vCPUs (AMD EPYC).", "r²SCAN single point (18 atoms, 192 k-points, spin-polarised): 1.9 min on 16 vCPUs (AMD EPYC).", "Together these used 99 vCPU-minutes."]}}